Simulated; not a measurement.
{"formula": "Ti2Co5GaB2", "space_group": "P4/mbm", "property": "relaxed structure and formation energy", "method": {"name": "r²SCAN", "program": "dft", "known_error": "On magnetic metals in our tests, it missed measured formation enthalpies by 0.08 eV per atom and volumes by 2% on average. Its competing phases and elements may have used any of our builds. Put on one zero, their energies agreed within 0.13 meV per atom in nine of ten, but about one magnetic run in fifty ended in another state."}, "notes": ["A learned potential took the relaxation's first steps, and DFT finished it. No distortion of lower symmetry was looked for, except any that an order of spins or orbitals brings, so the crystal may be unstable against one.", "The hull is built from a list of measured and predicted phases of these elements, in the same method. Most of those were relaxed by a learned potential and then loosely by DFT, which in a few left the potential's cell as it was.", "In our tests the cohesive energies of 22 transition metals missed by 0.4 eV per atom on average, and a compound carries its elements' errors in proportion.", "The states at the Fermi level are averaged over about 0.1 eV.", "A label such as Co1 counts that element's sites, in the structure's order.", "Our list of phases has no other structure of this formula, so none was compared.", "r²SCAN puts the magnetic metals Cr, Fe and Co too low in energy beside many of their compounds, so one that has been made can seem unstable, most of all where that element is among its competing phases. In our tests, the formation energies of CoSb, Co₂P, Zr₂Co, HfCo₂, FeGe, FeSi and Cr₃Si lay about 0.1 to 0.2 eV per atom above measured ones, but those of Pt's alloys with Cr or Fe (CrPt₃, FePt, FePt₃ and Fe₃Pt) lay about as far below.", "r²SCAN can give a metal moments that are too large, or that the real one lacks, and can choose the wrong order."], "values": {"formation_energy_eV_per_atom": -0.487, "energy_above_hull_meV_per_atom": 51, "cohesive_energy_eV_per_atom": 5.31, "band_gap_eV": 0.0, "states_at_fermi_level_per_eV_per_atom": 0.4, "unenhanced_sommerfeld_coefficient_mJ_per_K2_per_mol_of_atoms": 0.95, "density_g_per_cm3": 7.66, "volume_Å3_per_atom": 10.44, "magnetic_order": "ferromagnetic", "kind_of_order_is_decided_in_this_method": true, "net_moment_μB_per_formula_unit": 1.5, "dimensions_of_bonding": 3, "is_polar": false, "nearest_neighbours_Å": {"Co–B": 2.03, "Co–Ga": 2.44, "Ti–B": 2.44}, "neighbours": {"Ti": "3 B (1 at 2.44 and 2 at 2.55 Å), 10 Co (2 at 2.56, 4 at 2.63 and 4 at 2.69 Å) and 2 Ti at 2.91 Å", "Co1": "4 B at 2.05 Å, 4 Co at 2.44 Å and 4 Ti at 2.56 Å", "Co2": "2 B at 2.03 Å (92° apart), 2 Ga at 2.44 Å, 4 Co (1 at 2.44, 1 at 2.51 and 2 at 2.77 Å) and 4 Ti (2 at 2.63 and 2 at 2.69 Å)", "Ga": "8 Co at 2.44 Å [cube]", "B": "6 Co (4 at 2.03 and 2 at 2.05 Å) and 3 Ti (1 at 2.44 and 2 at 2.55 Å)"}, "shortest_distances_of_other_pairs_Å": {"Ga–Ga": 2.91, "Ti–Ga": 3.12}, "lowest_mixture_of_other_formulas": [{"formula": "Co2TiGa", "space_group": "Fm-3m", "share_of_atoms": 0.4, "formation_energy_eV_per_atom": -0.509, "structure_is_from": "the Materials Project"}, {"formula": "TiB2", "space_group": "P6/mmm", "share_of_atoms": 0.3, "formation_energy_eV_per_atom": -1.115, "structure_is_from": "the Materials Project"}, {"formula": "Co", "share_of_atoms": 0.3}], "energy_above_that_mixture_meV_per_atom": 51}, "structure": {"cell": {"a": 8.467, "c": 2.913}, "sites": [["Ti", "4g", 0.1754, 0.6754, 0], ["Co", "2c", 0, 0.5, 0.5], ["Co", "8j", 0.0701, 0.2203, 0.5], ["Ga", "2a", 0, 0, 0], ["B", "4g", 0.3791, 0.8791, 0]], "relaxed_in": "r²SCAN", "before_relaxation": {"source": "a calculated one from the Alexandria database", "space_group": "P4/mbm", "cell": {"a": 8.429, "c": 2.996}, "sites": [["Ti", "4g", 0.1755, 0.6755, 0], ["Co", "2c", 0, 0.5, 0.5], ["Co", "8j", 0.0703, 0.2205, 0.5], ["Ga", "2a", 0, 0, 0], ["B", "4g", 0.3784, 0.8784, 0]]}}, "notes_on_the_results": {"notes": ["The formation energy is relative to ω-Ti (lower in r²SCAN than its usual form), ferromagnetic fcc Co (lower in r²SCAN than its usual form), α-Ga and α-rhombohedral B.", "The relaxed crystal is itself among the listed phases, one from Alexandria."]}, "run_times": {"relaxation_and_ground_state": ["The learned potential PET-OMat, first guess at the structure, which DFT may not use (20 atoms): 8 s on 4 vCPUs (Intel Xeon).", "r²SCAN single point, 17 runs: from 17 s (20 atoms, 40 k-points, spin-polarised) to 5.0 min (40 atoms, 250 k-points, spin-polarised) on 4 vCPUs, summing to 25 min.", "r²SCAN relaxation, 2 runs (spin-polarised): 40 s (20 atoms, 224 k-points, 7 steps) and 2.1 min (40 atoms, 175 k-points, 9 steps) on 16 vCPUs (AMD EPYC).", "r²SCAN relaxation, 2 runs (20 atoms): 48 s (224 k-points, 6 steps) and 3.0 min (396 k-points, spin-polarised, 4 steps) on 4 vCPUs (Intel Xeon).", "r²SCAN relaxation (20 atoms, 500 k-points, spin-polarised, 4 steps): 5 s on one H100 GPU.", "r²SCAN single point, 3 runs (40 atoms, 128 k-points, spin-polarised, light settings): 8.5 to 19 min each on 4 vCPUs, summing to 39 min.", "r²SCAN single point with band energies (20 atoms, 500 k-points, bands at 133 k-points, spin-polarised): 5.4 min on 4 vCPUs (Intel Xeon Platinum 8259CL).", "Together these used 5.6 vCPU-hours and 5 s of an H100."]}}